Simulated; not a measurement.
{"formula": "Ca2AgZn3", "space_group": "Cm", "property": "Bader charges", "method": {"name": "r²SCAN, with Bader's analysis of the density", "program": "our DFT code", "known_error": "In our tests on over 100 crystals, our DFT code's and VASP's mean charges of an element differed by 0.01 e in the median, and by about 0.3 e at most, in perchlorates, where our DFT code's match a calculation with all the electrons."}, "notes": ["Sites are numbered by element in the order of the structure's list, and are given only where an element's atoms differ by 0.05 e or more.", "A Bader charge is not an oxidation state: in a salt it's usually smaller, and in an alloy it also counts how the atoms share the space.", "Our own script averages the atoms' charges, and gives any maximum of the density on a bond between two like atoms of a non-metal or metalloid to those atoms.", "Electrons between the atoms, as in an electride, count as an atom's unless the density has a maximum there."], "values": {"mean_charges_e": {"Ca": 1.37, "Ag": -0.97, "Zn": -0.59}, "charges_of_unlike_sites_e": {"Zn1": -0.62, "Zn2": -0.53, "Zn3": -0.6}, "mean_basin_volumes_Å3": {"Ca": 14.8, "Ag": 28.0, "Zn": 23.2}}, "structure": {"cell": {"a": 10.467, "b": 4.581, "c": 7.37, "beta": 133.97}, "sites": [["Ca", "2a", 0, 0, 0], ["Ca", "2a", 0.1047, 0, 0.6069], ["Ag", "2a", 0.3916, 0, 0.5834], ["Zn", "2a", 0.3857, 0, 0.1971], ["Zn", "2a", 0.7094, 0, 0.3984], ["Zn", "2a", 0.7243, 0, 0.0462]], "relaxed_in": "r²SCAN", "starting_structure": "a calculated one from the Materials Project"}, "ground_state": {"method": "r²SCAN", "program": "our DFT code", "energy_above_hull_meV_per_atom": 1, "magnetic_order": "none"}, "run_times": {"this_property": ["Our DFT code, r²SCAN single point with Bader charges (6 atoms, 768 k-points): 43 s on 4 vCPUs (AMD EPYC)."]}}